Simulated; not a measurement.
{"formula": "Ca2SnMoO6", "space_group": "P2_1/c", "property": "magnetic ground state among collinear orders", "method": {"name": "r²SCAN", "program": "dft", "known_error": "On insulators without a U in our tests, it told rightly whether a magnet has a net moment or is an antiferromagnet in 124 of 135, missed measured ordered moments by 0.4 μB on average, and gave an order to 9 of 22 that really have none. Its competing phases and elements may have used one too. Put on one zero, their energies agreed within 0.13 meV per atom in nine of ten, but about one magnetic run in fifty ended in another state."}, "notes": ["The moments are spins alone, and a site's is that within a sphere whose radius is about 0.4 of its atom's shortest bond. That holds only a third to three quarters of a 4d or 5d ion's spin.", "A label such as O3 counts that element's sites, in the structure's order.", "The values with spin–orbit coupling rest on a further run, with no atom moved and the spins started along c. All the others leave it out."], "caution": "Some of these results are doubtful; see the notes after them.", "structure": {"cell": {"a": 5.463, "b": 5.714, "c": 9.493, "beta": 124.65}, "sites": [["Ca", "4e", 0.2653, 0.0546, 0.7497], ["Sn", "2a", 0, 0, 0], ["Mo", "2d", 0.5, 0, 0.5], ["O", "4e", 0.1536, 0.0389, 0.2548], ["O", "4e", 0.2519, 0.6975, 0.05], ["O", "4e", 0.3552, 0.1972, 0.0544]], "relaxed_in": "r²SCAN", "starting_structure": "a calculated one from the Alexandria database"}, "values": {"magnetic_order": "ferromagnetic", "kind_of_order_is_decided_in_this_method": true, "net_moment_μB_per_formula_unit": 2.0, "magnetisation_T": 0.19, "site_moments_μB": {"Mo": 1.07, "O3": 0.05}, "with_spin_orbit": {"sizes_of_spin_moments_μB": {"Mo": 1.07}, "net_spin_moment_μB_per_formula_unit": 2.0}, "without_it_on_the_same_k_points": {"sizes_of_spin_moments_μB": {"Mo": 1.07}, "net_spin_moment_μB_per_formula_unit": 2.0}, "list_of_orders": [{"order": "parallel spins", "energy_meV_per_magnetic_atom": 0}, {"order": "spins opposed in all of the Mo–Mo pairs at 5.46 Å, none at 5.54 Å and none at 5.71 Å", "energy_meV_per_magnetic_atom": 1.2}, {"order": "spins opposed in none of the Mo–Mo pairs at 5.46 Å, half at 5.54 Å and none at 5.71 Å", "energy_meV_per_magnetic_atom": 2.0}, {"order": "spins opposed in none of the Mo–Mo pairs at 5.46 Å, half at 5.54 Å and all at 5.71 Å", "energy_meV_per_magnetic_atom": 2.7}]}, "ground_state": {"method": "r²SCAN", "program": "dft", "energy_above_hull_meV_per_atom": 87}, "notes_on_the_results": {"notes": ["By their coarse meshes of k-points, the list's energies can be several meV off.", "This is the lowest state found from ten collinear starts. The list's distances and energies, per Mo, are from rougher runs with fewer k-points, on the structure relaxed from parallel spins. With the full k-points, and relaxed only where that promised a gain, the best other state lies 1.2 meV per Mo higher. The list leaves out further states, from +3.5 up.", "Without a U, the gap in r²SCAN of a compound with moments on an open d shell can be several times too narrow."]}}